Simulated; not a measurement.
{"molecule": "Ta(OH)3", "what": "The cross section and rate for the ionisation of trihydroxotantalum by electrons, with its polarisability, in the gas", "formula": "H3O3Ta", "ligands": {"OH": "hydroxo"}, "about": "Each species is calculated as one molecule in vacuum, in its lowest form found. Molecules are chosen to fill series, and some have never been made.", "series": ["The ions of M(OH)3, in the gas", "The ions of TaX3, in the gas", "The ions of TaF₃₋ₙ(OH)ₙ, in the gas", "The ions of TaCl₃₋ₙ(OH)ₙ, in the gas", "The ions of Ta(OH)ₙ, in the gas"], "method": {"structure": "The lowest form found of the neutral, a singlet, from starts that the learned potential OrbMol-v2 proposed. It was relaxed in ωB97X-D3(BJ), in PySCF.", "cross_section": "The binary-encounter-Bethe (BEB) model of Kim and Rudd (Phys. Rev. A 50, 3954), a formula with no fitted constant, on the binding and kinetic energies of Hartree–Fock orbitals from PySCF 2.15.1. Those are in def2-TZVP. The level with the largest share (100%) of the orbital that ωB97X-D3(BJ)'s ion lacks is moved to ωB97M-V's vertical ionisation energy, as is any that lies above that, and the others keep Hartree–Fock's energies, which are often too deep. The rates depend strongly on those levels, so they're rougher than the peak. It's the total over all the ions that a collision gives, but leaves out excitation followed by autoionisation. Orbitals of like energies are listed together. Atoms beyond Ne have that basis uncontracted, and SBKJC core potentials, after Huo and Kim (Chem. Phys. Lett. 319, 576). Ionisation from those cores is left out.", "on_G₀W₀'s_levels": "The same sum, on ωB97X-D3(BJ)'s orbitals in that basis, with their binding energies from PySCF's G₀W₀ (density-fitted, by analytic continuation), and with no level moved. Each estimates a band of the photoelectron spectrum, without spin–orbit coupling, though beyond about 20 eV a real band often breaks up into satellites. Levels that DFT puts deeper than 40 eV only keep DFT's energies, and are marked so. A level's make-up is Löwdin's, in the free atoms' orbitals.", "dipole_and_polarisability": "ωB97M-V without its VV10 term, in PySCF, with all electrons in x2c-TZVPPall and diffuse functions. The polarisability is the electronic part alone, from the dipole in small static fields."}, "checks_against_measurements": ["On 1 measured peak cross section of a transition metal's compound, BEB on Hartree–Fock's levels is off by 0.30 Å² (2.0%), but that is too few to judge. BEB on G₀W₀'s levels is off by 9.7%.", "The rates, and the cross sections away from the peak, aren't checked.", "On 23 measured first photoelectron bands of transition metals' compounds (mostly closed shells), G₀W₀ is off by a mean of 0.25 eV (2.6%) and at most 0.7 eV, which passes the limit of 5% that was set beforehand. Their deeper levels aren't checked.", "On 16 measured polarisabilities (of hydrides, halides, three metallocenes and OsO4), ωB97M-V is off by a mean of 0.31 Å³ (3.6%), which passes the limit of 6% that was set beforehand, as do its trends. It had no case like this one, so this counts as unchecked."], "vertical_ionisation_energy_eV": {"ωB97M-V": 6.46, "PBE0-D3(BJ)": 6.29, "r²SCAN-D4": 6.17, "B2GP-PLYP-D3(BJ)": 6.36, "CCSD(T)": 6.44}, "Hartree–Fock_orbitals_[binding_eV,kinetic_eV,electrons]": [[6.7, 27.8, 2, "moved to the ionisation energy"], [13.8, 59.0, 4], [14.4, 56.3, 8], [19.0, 55.9, 4], [19.9, 52.7, 2], [35.3, 75.4, 4], [36.0, 73.9, 2], [49.0, 46.7, 2], [50.2, 46.2, 4], [88.5, 36.0, 2], [559.4, 794.4, 6]], "BEB_cross_section_Å²": {"8 eV": 0.644, "10 eV": 1.42, "12 eV": 2.03, "15 eV": 2.89, "20 eV": 4.82, "30 eV": 7.64, "50 eV": 9.93, "70 eV": 10.6, "100 eV": 10.4, "200 eV": 8.6, "500 eV": 5.24, "1000 eV": 3.23}, "its_peak": {"eV": 78, "Å²": 10.6}, "BEB_rate_coefficient_for_Maxwellian_electrons_m³_per_s": {"kT = 2 eV": {"value": 1.5e-15, "with_the_methods'_highest_and_lowest_ionisation_energies": [1.5e-15, 1.9e-15]}, "kT = 3 eV": {"value": 6.2e-15, "with_the_methods'_highest_and_lowest_ionisation_energies": [6.2e-15, 7.2e-15]}, "kT = 5 eV": {"value": 2.4e-14, "with_the_methods'_highest_and_lowest_ionisation_energies": [2.4e-14, 2.6e-14]}, "kT = 10 eV": {"value": 8.8e-14, "with_the_methods'_highest_and_lowest_ionisation_energies": [8.8e-14, 9.3e-14]}}, "on_G₀W₀'s_levels": {"G₀W₀_levels_[binding_eV,kinetic_eV,electrons,make-up]": [[6.0, 26.8, 2, "59% Ta 5d, 40% Ta 6s"], [12.3, 60.5, 4, "98% O 2p"], [12.9, 56.9, 8, "87% O 2p"], [17.5, 57.5, 4, "68% O 2p"], [18.3, 53.9, 2, "72% O 2p"], [30.7, 75.6, 6, "74% O 2s"], [44.4, 46.9, 2, "100% Ta 5p", "DFT's"], [45.6, 46.0, 4, "94% Ta 5p", "DFT's"], [79.5, 36.5, 2, "98% Ta 5s", "DFT's"], [523.2, 793.8, 6, "100% O 1s", "DFT's"]], "BEB_cross_section_Å²": {"8 eV": 0.991, "10 eV": 1.86, "12 eV": 2.54, "15 eV": 3.99, "20 eV": 6.34, "30 eV": 9.43, "50 eV": 11.9, "70 eV": 12.5, "100 eV": 12.2, "200 eV": 9.88, "500 eV": 5.95, "1000 eV": 3.65}, "its_peak": {"eV": 74, "Å²": 12.5}, "BEB_rate_coefficient_for_Maxwellian_electrons_m³_per_s": {"kT = 2 eV": 2.2e-15, "kT = 3 eV": 8.5e-15, "kT = 5 eV": 3.1e-14, "kT = 10 eV": 1.1e-13}, "agreement": "Its first level, at 6.02 eV, is 6% below ωB97M-V's vertical ionisation energy without its spin–orbit shift. Its peak is 18% above that on Hartree–Fock's levels, and its rate at kT = 3 eV is 37% above theirs."}, "in_ωB97M-V": {"dipole_moment_D": 0.01, "mean_polarisability_Å³": 10.4}, "atoms_in_ωB97X-D3(BJ)_Å": "Ta 0.000 0.000 0.000; O -0.172 -1.132 1.472; H -0.480 -1.439 2.319; O 1.106 -0.481 -1.422; H 1.726 -1.004 -1.923; O -0.938 1.611 -0.049; H -1.246 2.446 -0.388", "run_times": ["ωB97X-D3(BJ) relaxations of a neutral species, with its vibrations, and its single points in four functionals and with spin–orbit coupling, and its ions at that structure, its Hartree–Fock orbitals and its dipole in small fields, in PySCF (7 atoms): 391 s on 4 vCPUs (AMD EPYC).", "ωB97X-D3(BJ) single points of a neutral and its cation, with the neutral's Hartree–Fock orbitals and G0W0 levels, in PySCF (7 atoms): 27 s on 4 vCPUs (Intel Xeon)."]}